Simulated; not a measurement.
{"formula": "Mn2Fe(CN)6", "space_group": "P-31m", "property": "infrared spectrum", "method": {"name": "r²SCAN, from the harmonic vibrations at Γ and the Born charges, with those charges from Berry phases, and with the electronic permittivity in HSE06", "program": "dft", "known_error": "In our tests of r²SCAN on 200 measured infrared and Raman lines of 41 crystals, half of the frequencies were within 1.6% and nine in ten within 7%, soft ones worst, but no intensity was compared with a measurement; none of those tests was on a magnet."}, "notes": ["In our tests HSE06's electronic permittivity was 5% below the measured one in MnO, and 7 to 25% below PBEsol+U's in four oxides.", "By symmetry, the optical modes are 4A1g + 7Eg, seen in Raman spectra alone; 5A2u + 7Eu, seen in infrared spectra alone; and 2A1u + 3A2g, seen in neither.", "Only a few kinds of bond are examined in naming a mode's motion, so it may also stretch others.", "The lines are at their harmonic, transverse frequencies. Stability away from Γ wasn't calculated. Intensities are areas, averaged over directions and for a mole of the formula as it's written. A relative one has the largest as 100, and is null where symmetry forbids the line. Brackets give the direction of the field that is absorbed. Only the main shares of the kinetic energy are given.", "The remaining notes are on the crystal's structure and ground state.", "r²SCAN can choose the wrong magnetic order, or give one to a crystal that really has none."], "caution": "Some of these results are doubtful; see the notes after them.", "structure": {"cell": {"a": 5.982, "c": 6.433}, "sites": [["Mn", "2c", "1/3", "2/3", 0], ["Fe", "1b", 0, 0, 0.5], ["C", "6k", 0.2445, 0, 0.3215], ["N", "6k", 0.3826, 0, 0.1916]], "relaxed_in": "r²SCAN", "starting_structure": "a calculated one from the Open Quantum Materials Database"}, "values": {"infrared_active_lines": 12, "strongest_line_cm-1": 2048, "its_intensity_km_per_mol": 4053, "total_intensity_km_per_mol": 10114, "highest_polar_longitudinal_frequency_cm-1": 2108, "lines": [{"frequency_cm-1": 123, "symmetry": "A2g", "relative_intensity": null, "raman_active": false, "kinetic_energy": "Mn 88%"}, {"frequency_cm-1": 125, "symmetry": "Eg", "relative_intensity": null, "raman_active": true, "kinetic_energy": "N 64%, C 28%", "motion": "shifts CN groups"}, {"frequency_cm-1": 149, "symmetry": "Eu (⊥ c)", "relative_intensity": 6, "raman_active": false, "kinetic_energy": "Mn 39%, Fe 32%, N 15%"}, {"frequency_cm-1": 182, "symmetry": "A2u (∥ c)", "relative_intensity": 2, "raman_active": false, "kinetic_energy": "N 46%, Fe 28%, Mn 17%"}, {"frequency_cm-1": 184, "symmetry": "Eg", "relative_intensity": null, "raman_active": true, "kinetic_energy": "Mn 85%"}, {"frequency_cm-1": 191, "symmetry": "Eu (⊥ c)", "relative_intensity": 4, "raman_active": false, "kinetic_energy": "N 74%", "motion": "shifts CN groups"}, {"frequency_cm-1": 209, "symmetry": "A1g", "relative_intensity": null, "raman_active": true, "kinetic_energy": "N 89%", "motion": "shifts CN groups"}, {"frequency_cm-1": 211, "symmetry": "Eg", "relative_intensity": null, "raman_active": true, "kinetic_energy": "N 84%", "motion": "shifts CN groups"}, {"frequency_cm-1": 215, "symmetry": "A2u (∥ c)", "relative_intensity": 11, "raman_active": false, "kinetic_energy": "Mn 46%, N 41%"}, {"frequency_cm-1": 250, "symmetry": "A2g", "relative_intensity": null, "raman_active": false, "kinetic_energy": "C 45%, N 44%", "motion": "shifts CN groups"}, {"frequency_cm-1": 260, "symmetry": "Eu (⊥ c)", "relative_intensity": 11, "raman_active": false, "kinetic_energy": "N 73%", "motion": "shifts CN groups"}, {"frequency_cm-1": 327, "symmetry": "A1u", "relative_intensity": null, "raman_active": false, "kinetic_energy": "N 75%, C 25%", "motion": "shifts CN groups"}, {"frequency_cm-1": 375, "symmetry": "Eg", "relative_intensity": null, "raman_active": true, "kinetic_energy": "C 69%, N 31%", "motion": "turns CN groups"}, {"frequency_cm-1": 393, "symmetry": "A2g", "relative_intensity": null, "raman_active": false, "kinetic_energy": "C 51%, N 49%", "motion": "turns CN groups"}, {"frequency_cm-1": 472, "symmetry": "Eu (⊥ c)", "relative_intensity": 2, "raman_active": false, "kinetic_energy": "C 49%, N 41%", "motion": "shifts CN groups"}, {"frequency_cm-1": 494, "symmetry": "A2u (∥ c)", "relative_intensity": 1, "raman_active": false, "kinetic_energy": "C 55%, N 32%"}, {"frequency_cm-1": 497, "symmetry": "A1g", "relative_intensity": null, "raman_active": true, "kinetic_energy": "C 52%, N 48%", "motion": "shifts CN groups"}, {"frequency_cm-1": 511, "symmetry": "Eu (⊥ c)", "relative_intensity": 0, "raman_active": false, "kinetic_energy": "C 80%, N 17%", "motion": "turns CN groups"}, {"frequency_cm-1": 512, "symmetry": "Eg", "relative_intensity": null, "raman_active": true, "kinetic_energy": "N 53%, C 46%", "motion": "shifts CN groups"}, {"frequency_cm-1": 523, "symmetry": "A1u", "relative_intensity": null, "raman_active": false, "kinetic_energy": "C 75%, N 25%", "motion": "turns CN groups"}, {"frequency_cm-1": 547, "symmetry": "A1g", "relative_intensity": null, "raman_active": true, "kinetic_energy": "C 80%, N 20%", "motion": "turns CN groups"}, {"frequency_cm-1": 550, "symmetry": "Eg", "relative_intensity": null, "raman_active": true, "kinetic_energy": "C 86%", "motion": "turns CN groups"}, {"frequency_cm-1": 633, "symmetry": "A2u (∥ c)", "relative_intensity": 5, "raman_active": false, "kinetic_energy": "C 48%, Fe 41%"}, {"frequency_cm-1": 639, "symmetry": "Eu (⊥ c)", "relative_intensity": 16, "raman_active": false, "kinetic_energy": "C 55%, Fe 36%"}, {"frequency_cm-1": 2048, "symmetry": "Eu (⊥ c)", "relative_intensity": 100, "raman_active": false, "kinetic_energy": "C 56%, N 44%", "motion": "stretches C–N"}, {"frequency_cm-1": 2050, "symmetry": "A2u (∥ c)", "relative_intensity": 92, "raman_active": false, "kinetic_energy": "C 56%, N 44%", "motion": "stretches C–N"}, {"frequency_cm-1": 2069, "symmetry": "Eg", "relative_intensity": null, "raman_active": true, "kinetic_energy": "C 56%, N 44%", "motion": "stretches C–N"}, {"frequency_cm-1": 2142, "symmetry": "A1g", "relative_intensity": null, "raman_active": true, "kinetic_energy": "C 57%, N 43%", "motion": "stretches C–N"}]}, "ground_state": {"method": "r²SCAN", "program": "dft", "energy_above_hull_meV_per_atom": 191, "magnetic_order": "antiferromagnetic"}, "notes_on_the_results": {"notes": ["The second strongest line, at 2050 cm⁻¹, is 92% as strong as the strongest, so a small error could make them change places.", "The Born charges, as means over directions and each element's atoms, are 2.70 for Mn, −3.27 for Fe, 1.24 for C and −1.60 for N. A line's dipole needn't follow from the mean Born charges, since their principal values run from 0.40 to 2.86 for C and from −3.06 to −0.64 for N.", "The remaining notes are on the crystal's structure and ground state.", "Without a U, the gap in r²SCAN of a compound with moments on an open d shell can be several times too narrow."]}, "run_times": {"this_property": ["r²SCAN finite-difference Γ-point phonons with their ground state (30 atoms, 32 k-points, spin-polarised): 5.0 min on 16 vCPUs (AMD EPYC).", "r²SCAN single point with Berry-phase polarisation (30 atoms, 32 k-points, spin-polarised): 1.8 min on 4 vCPUs (AMD EPYC).", "r²SCAN single point with Berry-phase polarisation, 10 runs (30 atoms, 32 k-points, spin-polarised): 87 s to 2.0 min each on 16 vCPUs (AMD EPYC), summing to 16 min.", "HSE06 single point (30 atoms, 12 k-points, spin-polarised): 46 s on 16 vCPUs (AMD EPYC).", "HSE06 DFPT permittivity and Born charges with their ground state (30 atoms, 12 k-points, spin-polarised): 7.5 min on 32 vCPUs (AMD EPYC).", "Together these used 9.9 vCPU-hours."]}}